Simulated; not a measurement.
{"formula": "GaSnF5", "space_group": "C2/c", "property": "band gap", "method": {"name": "HSE06, without phonons or spin–orbit coupling, but for the values that name the coupling", "program": "dft", "known_error": "In our tests on ten ionic halides to which it gave 4 to 6 eV, HSE06 was 1.1 to 2.6 eV narrower than the measured band gap."}, "notes": ["HSE06's band edges were sought on its k-mesh, at points where the ground state's bands lie at or near their edges, and where its own levels pointed to a narrower gap. So a place that symmetry doesn't fix is usually taken from those bands, and is only rough.", "The change that spin–orbit coupling makes to the gap is from HSE06 made self-consistent with it.", "Coordinates of k are in the reciprocal axes of the conventional cell."], "caution": "The crystal's structure or ground state is in some doubt; see the notes after the results.", "structure": {"cell": {"a": 7.309, "b": 7.459, "c": 7.27, "beta": 98.74}, "sites": [["Ga", "4a", 0, 0, 0], ["Sn", "4e", 0, 0.547, 0.25], ["F", "4e", 0, 0.0852, 0.25], ["F", "8f", 0.082, 0.2308, 0.5953], ["F", "8f", 0.2461, 0.0678, 0.0111]], "relaxed_in": "r²SCAN", "starting_structure": "a calculated one from the Alexandria database"}, "values": {"band_gap_eV": 4.96, "gap_type": "indirect, but nearly direct", "valence_top_at": "near k = (0.28, 0.37, −0.01)", "conduction_bottom_at": "Γ", "least_direct_gap_eV": 4.97, "least_direct_gap_at": "Γ", "band_gap_with_spin_orbit_eV": 4.93, "least_direct_gap_with_spin_orbit_eV": 4.94}, "ground_state": {"method": "r²SCAN", "program": "dft", "energy_above_hull_meV_per_atom": 20, "band_gap_eV": 4.24, "band_gap_with_spin_orbit_eV": 4.21, "magnetic_order": "none"}, "notes_on_the_results": {"notes": ["The remaining notes are on the crystal's structure and ground state.", "The crystal's relaxation moved far from the starting structure."]}, "run_times": {"this_property": ["HSE06 single point with band energies, 2 runs (14 atoms, 30 k-points): 17 s (bands at 1 k-point) and 18 s (bands at 6 k-points) on 16 vCPUs (AMD EPYC).", "HSE06+SOC single point with band energies (14 atoms, 30 k-points, bands at 1 k-point): 1.9 min on 16 vCPUs (AMD EPYC).", "Together these used 39 vCPU-minutes."]}}